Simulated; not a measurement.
{"formula": "Co3Si", "space_group": "P6_3/mmc", "property": "shifts of the vibrations at Γ with pressure", "method": {"name": "harmonic modes at Γ, from force constants by displacements in r²SCAN, in cells with 2% less and more volume, with the shape and atoms relaxed, in the same magnetic order", "program": "The DFT code, with our own scripts for the modes and their slopes", "known_error": "In our only test on a metal, Sb, the slope was nearly twice the measured one, while in 14 insulators without moments, half of 62 measured slopes, all under 10 cm⁻¹ per GPa, were met within 0.4."}, "notes": ["A Grüneisen parameter is −d ln ν/d ln V, and a slope is that times the frequency over the bulk modulus, both at zero pressure and 0 K.", "A line whose frequency is imaginary or zero is given no shift.", "In our tests, two codes' Grüneisen parameters differed by up to 0.15 for lines above 170 cm⁻¹, and mostly by up to 0.4 for those from 90 to 150, and none under 90 was compared. For a line near 90 cm⁻¹ that pressure softens fast, they were −5.9 and −4.4.", "In our tests on 20 non-magnetic metals in r²SCAN, 1.5 times the k-points along each axis changed the highest line's Grüneisen parameter by 3% or less in 18, and by 10 and 14% in the other two.", "A negative frequency is an imaginary one.", "The k-points can move a metal's low modes far: in our tests a denser mesh raised one by half in one metal, and made a large imaginary one real in another.", "The remaining notes are on the crystal's structure and ground state.", "A real form can lie above another if it is made at high pressure or temperature. DFT can also misrank two forms, as r²SCAN puts rutile above anatase, and hcp Co above bcc.", "r²SCAN puts the magnetic metals Cr, Fe and Co too low in energy beside many of their compounds, so one that has been made can seem unstable, most of all where that element is among its competing phases.", "r²SCAN can give a metal moments that are too large, or that the real one lacks, and can choose the wrong order."], "caution": "Some of these results are doubtful; see the notes after them.", "values": {"bulk_modulus_GPa": 219, "percent_change_of_axes_for_1_percent_of_volume": {"a": 0.31, "c": 0.39}}, "structure": {"cell": {"a": 4.908, "c": 4.06}, "sites": [["Co", "6h", 0.8311, 0.6622, 0.25], ["Si", "2c", "1/3", "2/3", 0.25]], "relaxed_in": "r²SCAN", "starting_structure": "a calculated one from the Materials Project"}, "ground_state": {"method": "r²SCAN", "program": "dft", "energy_above_hull_meV_per_atom": 96, "magnetic_order": "ferromagnetic"}, "notes_on_the_results": {"notes": ["The lines at 160 and 363 cm⁻¹ move too unevenly on the two sides to have a single slope. Squeezing and stretching give Grüneisen parameters of 13.38 and 41.90 at 160 cm⁻¹; 2.94 and 5.68 at 363 cm⁻¹. Any other figure for such a line is the mean of the two sides', and counts as no value.", "If it's really a metal, free electrons largely hide the infrared lines.", "The lowest frequency is too near zero to tell whether the crystal would distort, since for such a vibration a real one under 32 cm⁻¹ can't be told from an imaginary one.", "Its harmonic spectrum, by frozen waves, isn't settled, since shifts of the atoms by about 0.003 Å changed the energy or the moments by more than harmonic forces allow. So its stability isn't known, and the same may have spoilt the numbers here.", "The remaining notes are on the crystal's structure and ground state.", "The crystal lies 96 meV per atom above another structure of this formula, one built by analogy with a form of Fe₃Si, in space group Fm-3m."]}, "run_times": {"this_property": ["r²SCAN relaxation in a fixed cell, 7 runs (8 atoms, 1,200 k-points, spin-polarised): from 13 s (1 step) to 20 s (3 steps) on 16 vCPUs (AMD EPYC), summing to 1.9 min.", "r²SCAN finite-difference Γ-point phonons with their ground state, 3 runs (8 atoms, 1,200 k-points, spin-polarised): 5.8 to 11 min each on 16 vCPUs (AMD EPYC), summing to 24 min.", "Together these used 7.0 vCPU-hours."]}}